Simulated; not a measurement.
{"formula": "YBi2O4Te", "space_group": "P4/mmm", "property": "orbital make-up of the electronic states", "method": {"name": "r²SCAN, with Löwdin's projections of the states", "program": "our DFT code", "known_error": "In our tests on 61 crystals, our DFT code and VASP agreed within 0.05 eV on a centre and 1 point on a share nine times in ten, but another choice of orbitals often changes a share by 10 to 60% of itself, and typically moves a centre by 0.1 eV, or by 0.3 for an early metal's d and 0.7 for a metal's p."}, "notes": ["Our DFT code projects the states on free atoms' orbitals, made orthogonal by Löwdin's method, and our own script averages over energy, so counts and shares are approximate.", "A shell's centre is the mean energy of the middle 80% of its filled states, over all its element's atoms, and its marks are the means around their 10% and 90% points. Its count includes its share of the bonds, so a formally empty shell has one too.", "What a shell has below the lowest energy that is counted, as in the 2s bands of N, O and F, is left out, so its count can be short.", "Energies are from the Fermi level, and states are counted down to −12 eV, or −17 for Bi 6s and Te 5s. A shell may have gaps between its marks, so its centre is a mean and needn't be a level. Weight in a distant band can pull a mark far out, and the centre too.", "Densities of states are of both spins, and are converged to about 5%, except beside narrow peaks and in dips. Those at the Fermi level are averaged over about 0.1 eV, so beside a steep edge they take in its tail.", "The rest of the states lies in shells that aren't named, such as most elements' outer s, or in no orbital, as between the atoms. Most metals' empty p shells aren't projected on, so their neighbours' counts and shares take in part of that weight.", "The d shell of Y is wide enough to take in part of the neighbours' states, so its weight in the filled states and at the Fermi level can be too high.", "These states are calculated without spin–orbit coupling, which would split Bi 6p and Te 5p."], "values": {"filled_shells": {"Y 4d": {"electrons_per_atom": 1.1, "centre_eV": -3.93, "lower_mark_eV": -5.8, "upper_mark_eV": -2.0}, "Bi 6s": {"electrons_per_atom": 1.7, "centre_eV": -9.21, "lower_mark_eV": -11.0, "upper_mark_eV": -2.0}, "Bi 6p": {"electrons_per_atom": 1.5, "centre_eV": -4.26, "lower_mark_eV": -6.4, "upper_mark_eV": -2.1}, "O 2p": {"electrons_per_atom": 5.0, "centre_eV": -3.35, "lower_mark_eV": -5.8, "upper_mark_eV": -1.8}, "Te 5s": {"electrons_per_atom": 1.9, "centre_eV": -10.28, "lower_mark_eV": -11.1, "upper_mark_eV": -9.0}, "Te 5p": {"electrons_per_atom": 4.4, "centre_eV": -1.48, "lower_mark_eV": -3.5, "upper_mark_eV": -0.5}}, "states_at_the_fermi_level_per_eV_per_atom": 0.13, "mean_states_per_eV_per_atom_in_ranges_from_the_fermi_level": {"−1.5 to 0 eV": 0.36, "−0.3 to 0 eV": 0.13, "0 to 0.3 eV": 0.14, "0 to 1.5 eV": 0.083}, "shares_at_the_fermi_level_percent": {"Te 5p": 84, "O 2p": 7, "Bi 6p": 4, "Bi 6s": 2, "Te 5s": 1, "the rest": 2}, "states_at_the_fermi_level_per_eV_per_atom_of_its_element": {"Y 4d": 0.003, "Bi 6s": 0.012, "Bi 6p": 0.02, "O 2p": 0.017, "Te 5s": 0.01, "Te 5p": 0.84}}, "structure": {"cell": {"a": 3.846, "c": 10.193}, "sites": [["Y", "1a", 0, 0, 0], ["Bi", "2h", 0.5, 0.5, 0.2453], ["O", "4i", 0, 0.5, 0.1358], ["Te", "1b", 0, 0, 0.5]], "relaxed_in": "r²SCAN", "starting_structure": "a calculated one from the Alexandria database"}, "ground_state": {"method": "r²SCAN", "program": "our DFT code", "energy_above_hull_meV_per_atom": 6, "magnetic_order": "none"}, "notes_on_the_results": {"notes": ["Within 1.5 eV of the Fermi level the density of states, per eV and atom and averaged over about 0.1 eV, is highest (0.74) at −1.05 eV. It stays above half of that from −1.48 to −0.78 eV. Unaveraged, it is under 0.002, as in a gap or a very light band, from about +1.06 to +1.66 eV."]}, "run_times": {"this_property": ["Our DFT code, r²SCAN single point with density of states (8 atoms, 324 k-points, 2,023-point k-mesh for the density of states): 9 s on 16 vCPUs (AMD EPYC)."]}}